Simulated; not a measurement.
{"formula": "KCaBe2(BO3)2F", "space_group": "P-31c", "property": "surface energy and band edges", "of": {"face": "(1 1 -2 0)", "termination": "O, with O at 0.16 Å and O at 0.46 Å beneath it as cut"}, "method": {"name": "r²SCAN on a slab, with HSE06 for the band edges that are marked so", "program": "dft", "known_error": "In our tests on ten faces, ionisation energies were on average 0.4 eV off in HSE06 and 0.8 in r²SCAN, and up to 1.1 and 1.7 too low (MgO), and seven faces' affinities 0.3 and 0.4 eV off on average, and up to 0.9 and 1.2; the surface energy is untested."}, "notes": ["The band edges are the crystal's own, and leave out the face's states in the gap.", "The slab is bare and stoichiometric. A learned potential (PET-OMat) chose its cut and starting positions, from which r²SCAN relaxed it, with its middle held. A reconstruction may have been missed.", "The remaining notes are on the crystal's structure and ground state.", "The gap in r²SCAN is typically 20 to 30% too narrow, by our tests."], "caution": "Some of these results are doubtful; see the notes after them.", "values": {"surface_energy_J_per_m2": 1.09, "ionisation_energy_eV": 7.78, "electron_affinity_eV": 1.9, "ionisation_energy_hse06_eV": 8.68, "electron_affinity_hse06_eV": 1.55, "gap_at_face_eV": 4.5, "filled_surface_states_above_valence_top_eV": 1.38, "tensile_surface_stress_averaged_over_directions_N_per_m": 0.4, "outer_atoms_move_out_from_slab_middle_A": {"O": -0.43}}, "structure": {"cell": {"a": 4.709, "c": 14.563}, "sites": [["K", "2a", 0, 0, 0.25], ["Ca", "2b", 0, 0, 0], ["Be", "4f", "1/3", "2/3", 0.1332], ["B", "4f", "1/3", "2/3", 0.6055], ["O", "12i", 0.0223, 0.3984, 0.6044], ["F", "2c", "1/3", "2/3", 0.25]], "relaxed_in": "r²SCAN", "starting_structure": "a measured one from the Crystallography Open Database", "slab": {"atoms": 208, "thickness_A": 18.8, "surface_cell": {"a": 8.16, "b": 14.56, "gamma": 90.0}}}, "ground_state": {"method": "r²SCAN", "program": "dft", "energy_above_hull_meV_per_atom": 0, "magnetic_order": "none"}, "notes_on_the_results": {"notes": ["Relaxing forms new B–O bonds of 1.38 Å in place of severed ones.", "It moves F atoms by up to 1.8 Å, so the values are of a face that has rearranged, and may no longer end as it was cut.", "The face's states suggest that broken B–O bonds are left dangling, and a face that rebonds can have a far lower energy and other band edges.", "The surface stress isn't converged with thickness: a thinner slab gives -0.1 N/m.", "The cut breaks 3.4 Be–O (1.60 Å), 3.4 B–O (1.38 Å), 3.4 Ca–O (2.38 Å), 3.4 K–F (2.72 Å) and 3.4 K–O (2.80 Å) bonds per nm², for the two new faces together."]}, "run_times": {"this_property": ["The learned potential PET-OMat, first guess at the structure, which DFT may not use (26 atoms): 9 s on 4 vCPUs (AMD EPYC).", "The learned potential PET-OMat, screening and relaxations of candidate slabs, 4 runs: from 8 s (at most 128 atoms) to 16 min (at most 200 atoms, 7 faces) on 16 vCPUs (AMD EPYC), summing to 28 min.", "r²SCAN single point, 5 runs (cell with vacuum): from 11 s (52 atoms, 25 k-points) to 88 s (208 atoms, 6 k-points) on 16 vCPUs (AMD EPYC), summing to 2.9 min.", "r²SCAN single point, 4 runs (26 atoms): from 10 s (50 k-points) to 20 s (66 k-points) on 4 vCPUs, summing to 56 s.", "r²SCAN relaxation in a fixed cell, 4 runs (cell with vacuum): from 12 s (26 atoms, 16 k-points, 5 steps) to 3.1 min (208 atoms, 4 k-points, 10 steps) on 16 vCPUs (AMD EPYC), summing to 4.7 min.", "r²SCAN single point with band energies, 2 runs (bands at 14 k-points, cell with vacuum): 28 s (52 atoms, 25 k-points) and 3.7 min (208 atoms, 6 k-points) on 16 vCPUs (AMD EPYC).", "r²SCAN single point with band energies, 2 runs (26 atoms, bands at 1 k-point): 10 s (32 k-points) and 11 s (48 k-points) on 4 vCPUs (Intel Xeon).", "HSE06 single point (26 atoms, 32 k-points): 21 s on 16 vCPUs (AMD EPYC).", "HSE06 single point, 2 runs (cell with vacuum): 17 s (26 atoms, 9 k-points) and 2.0 min (130 atoms, 2 k-points) on 16 vCPUs.", "Together these used 11 vCPU-hours.", "These runs were for 2 cuts of its faces together."]}}